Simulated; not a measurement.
{"formula": "OsSi2", "space_group": "C2/m", "property": "Seebeck coefficient against doping and temperature", "of": {"carriers": "electrons"}, "method": {"name": "Boltzmann equation at a constant relaxation time, on r²SCAN's bands with spin–orbit coupling", "program": "The DFT code and BoltzTraP2 26.3.1", "known_error": "In our tests on six undoped semimetals at 300 K, it had the wrong sign in four, and missed the measured coefficients by 9 to 177 μV/K. In later tests with the DFT code on ScAs and WSi₂, whose bands overlap by over 1 eV, it had the right signs, and missed their small coefficients by up to 7 μV/K. Our only test on a doped crystal whose bands overlap by over 0.1 eV in r²SCAN was Cu₃SbSe₄, which is really a semiconductor, and there it missed measured coefficients by up to 340 μV/K."}, "notes": ["BoltzTraP2 interpolated the bands from 674 k-points that symmetry leaves distinct, and misses further points near the edges by about 1 meV.", "In an intermetallic compound of a transition metal, HSE06 can make the gap far too wide.", "Each mass is that of one parabolic band with as many electrons and the same conductivity or Seebeck coefficient. Those are of the electrons alone, and count the undoped crystal's own among them.", "The values without an axis are for grains of all orientations side by side. In so low a symmetry the axes are the conductivity's principal ones, which are found anew at each doping and temperature.", "While one sign of carrier conducts, the coefficient depends on how the relaxation time changes with energy, and not on its length. The second set of values has scattering in proportion to the density of states, which in doped crystals missed measurements by more, nearly always falling short, and sometimes had the wrong sign. Among undoped semimetals it had the measured sign in CoSi, NbP, NbAs, TaAs and ScAs, but on r²SCAN's bands not in Fe₂VAl.", "Doping only moves the Fermi level in the static crystal's bands, which is crude at 10²¹ per cm³. Phonon drag and polarons are left out, and whether the crystal can be so doped or so heated isn't calculated.", "The remaining notes are on the crystal's structure and ground state.", "A real form can lie above another if it is made at high pressure or temperature. DFT can also misrank two forms, as r²SCAN puts rutile above anatase, and hcp Co above bcc."], "caution": "Some of these results are doubtful; see the notes after them.", "structure": {"cell": {"a": 8.643, "b": 2.997, "c": 7.485, "beta": 118.93}, "sites": [["Os", "4i", 0.1552, 0, 0.2022], ["Si", "4i", 0.1421, 0, 0.5282], ["Si", "4i", 0.394, 0, 0.101]], "relaxed_in": "r²SCAN", "starting_structure": "a calculated one from the Materials Project"}, "values": {"net_doping_per_cm3": [1e+18, 1e+19, 1e+20, 1e+21], "seebeck_coefficient_microvolt_per_K": {"300 K": [42, 40, 24, -35], "600 K": [42, 41, 24, -62], "900 K": [39, 37, 24, -70]}, "seebeck_coefficient_with_scattering_by_density_of_states_microvolt_per_K": {"300 K": [6, 4, -20, -18], "600 K": [16, 14, -1, -33], "900 K": [25, 24, 14, -34]}, "seebeck_coefficient_by_axis_microvolt_per_K": {"best conducting": {"300 K": [84, 84, 75, -37], "600 K": [99, 99, 89, -71], "900 K": [102, 101, 94, -95]}, "second": {"300 K": [-26, -27, -39, -33], "600 K": [-44, -46, -58, -51], "900 K": [-58, -59, -69, -35]}, "third": {"300 K": [-31, -32, -43, -35], "600 K": [-53, -54, -65, -65], "900 K": [-61, -62, -71, -83]}}, "conductivity_over_relaxation_time_1e18_per_ohm_m_s": {"300 K": [16, 16, 15, 37], "600 K": [23, 23, 22, 38], "900 K": [30, 30, 29, 40]}, "conductivity_over_relaxation_time_by_axis_1e18_per_ohm_m_s": {"best conducting": {"300 K": [31, 30, 25, 45], "600 K": [42, 41, 37, 46], "900 K": [55, 54, 51, 47]}, "second": {"300 K": [12, 12, 13, 40], "600 K": [17, 17, 18, 40], "900 K": [23, 23, 24, 45]}, "third": {"300 K": [6.9, 7.0, 7.5, 27], "600 K": [9.7, 9.8, 10, 27], "900 K": [13, 13, 14, 27]}}, "undoped_seebeck_coefficient_microvolt_per_K": {"300 K": 42, "600 K": 42, "900 K": 39}, "undoped_seebeck_coefficient_with_scattering_by_density_of_states_microvolt_per_K": {"300 K": 6, "600 K": 16, "900 K": 25}, "undoped_seebeck_coefficient_by_axis_microvolt_per_K": {"best conducting": {"300 K": 84, "600 K": 99, "900 K": 102}, "second": {"300 K": -26, "600 K": -44, "900 K": -57}, "third": {"300 K": -30, "600 K": -53, "900 K": -61}}, "undoped_conductivity_over_relaxation_time_1e18_per_ohm_m_s": {"300 K": 16, "600 K": 23, "900 K": 30}, "undoped_conductivity_over_relaxation_time_by_axis_1e18_per_ohm_m_s": {"best conducting": {"300 K": 31, "600 K": 42, "900 K": 55}, "second": {"300 K": 12, "600 K": 17, "900 K": 23}, "third": {"300 K": 6.9, "600 K": 9.7, "900 K": 13}}, "undoped_carriers_of_each_sign_per_cm3": {"300 K": 1.8e+20, "600 K": 2.5e+20, "900 K": 3.4e+20}, "fermi_level_above_the_conduction_band_bottom_eV": {"300 K": [0.08, 0.08, 0.1, 0.29], "600 K": [0.09, 0.09, 0.11, 0.28], "900 K": [0.09, 0.1, 0.11, 0.27]}, "conductivity_mass_in_electron_masses": {"300 K": [0.72, 0.72, 0.72, 0.75], "600 K": [0.73, 0.73, 0.73, 0.77], "900 K": [0.75, 0.75, 0.75, 0.79]}, "seebeck_mass_in_electron_masses": {"300 K": [1.2, 1.2, 1.2, 1.2], "600 K": [1.2, 1.2, 1.2, 1.2], "900 K": [1.2, 1.2, 1.2, 1.2]}, "highest_power_factor_over_relaxation_time_1e10_W_per_m_K2_s": {"300 K": 5.0, "600 K": 15, "900 K": 19}, "doping_at_that_power_factor_per_cm3": {"300 K": 7e+20, "600 K": 1e+21, "900 K": 1e+21}, "seebeck_coefficient_at_that_power_factor_microvolt_per_K": {"300 K": -43, "600 K": -62, "900 K": -70}, "overlap_of_these_bands_eV": 0.12}, "ground_state": {"method": "r²SCAN", "program": "dft", "energy_above_hull_meV_per_atom": 72, "magnetic_order": "none"}, "notes_on_the_results": {"notes": ["The undoped crystal's own electrons and holes change the coefficient by 10 μV/K or more up to 10²⁰ per cm³ at 300 K, up to 10²⁰ at 600 K and up to 10²¹ at 900 K, and the second set's often at heavier doping and lower temperature too. Those values, of which some even have their sign reversed, hang on the overlap, and on giving electrons and holes the same relaxation time. HSE06 gives these bands a gap of 0.24 eV.", "The bands have an overlap of 0.12 eV, against an overlap of 0.16 eV without spin–orbit coupling. A narrow gap or an overlap can change much with the method, and these results with it.", "Within 0.3 eV of their bottom, the conduction bands have minima at a point near k = (1, 0.24, 0) (2 valleys). Here k is in the reciprocal axes of the conventional cell. Valleys with a barrier of under 15 meV between them count as one.", "If the real crystal has a gap, even HSE06 may leave it too narrow or closed, since the structure was relaxed without one, which can move the bonds that set it.", "The undoped values hang on the overlap, and the coefficient above all on the assumption that electrons and holes have the same relaxation time.", "The highest power factor is sought among the dopings of 10¹⁷ to 10²¹ per cm³ that give the coefficient the carriers' own sign, and leave the Fermi level within 0.5 eV of the overlap. At 600 and 900 K it is still rising at one of those limits. At 300, 600 and 900 K its coefficient is under 100 μV/K in size, so the carriers' own conduction of heat would leave a poor thermoelectric.", "The remaining notes are on the crystal's structure and ground state.", "The crystal lies 72 meV per atom above another structure of this formula, one from the Materials Project in space group Cmce.", "The ground state's bands, in r²SCAN, touch or overlap only slightly, and that functional can close a real gap."]}, "run_times": {"this_property": ["r²SCAN+SOC single point with band energies, 3 runs (6 atoms, 675 k-points): from 7 s (bands at 144 k-points) to 37 s (bands at 268 k-points) on 16 vCPUs, summing to 75 s.", "BoltzTraP2, band interpolation and Boltzmann transport (6 atoms, 3 bands, 674 irreducible k-points): 10 s on 4 vCPUs (Intel Xeon).", "BoltzTraP2, band interpolation and search for valleys (6 atoms, 3 bands, 674 irreducible k-points): 9 s on 4 vCPUs (Intel Xeon).", "Together these used 21 vCPU-minutes."]}}